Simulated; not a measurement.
{"molecule": "MoO2Cl2(NHMe2)", "what": "The cross section and rate for the ionisation of dichloro(dimethylamine)dioxomolybdenum by electrons, with its polarisability, in the gas", "formula": "C2H7Cl2MoNO2", "ligands": {"NHMe2": "dimethylamine"}, "about": "Each species is calculated as one molecule in vacuum, in its lowest form found. Molecules are chosen to fill series, and some have never been made.", "series": ["The ions of MoO2Cl2L (L neutral), in the gas"], "method": {"structure": "The lowest form found of the neutral, a singlet, from starts that the learned potential OrbMol-v2 proposed. It was relaxed in ωB97X-D3(BJ), in PySCF.", "cross_section": "The binary-encounter-Bethe (BEB) model of Kim and Rudd (Phys. Rev. A 50, 3954), a formula with no fitted constant, on the binding and kinetic energies of Hartree–Fock orbitals from PySCF 2.15.1. Those are in def2-TZVP. The level with the largest share (94%) of the orbital that ωB97X-D3(BJ)'s ion lacks is moved to ωB97M-V's vertical ionisation energy, as is any that lies above that, and the others keep Hartree–Fock's energies, which are often too deep. The rates depend strongly on those levels, so they're rougher than the peak. It's the total over all the ions that a collision gives, but leaves out excitation followed by autoionisation. Orbitals of like energies are listed together. Atoms beyond Ne have that basis uncontracted, and SBKJC core potentials, after Huo and Kim (Chem. Phys. Lett. 319, 576). Ionisation from those cores is left out.", "on_G₀W₀'s_levels": "The same sum, on ωB97X-D3(BJ)'s orbitals in that basis, with their binding energies from PySCF's G₀W₀ (density-fitted, by analytic continuation), and with no level moved. Each estimates a band of the photoelectron spectrum, without spin–orbit coupling, though beyond about 20 eV a real band often breaks up into satellites. Levels that DFT puts deeper than 40 eV only keep DFT's energies, and are marked so. A level's make-up is Löwdin's, in the free atoms' orbitals.", "dipole_and_polarisability": "ωB97M-V without its VV10 term, in PySCF, with all electrons in x2c-TZVPPall and diffuse functions. The polarisability is the electronic part alone, from the dipole in small static fields."}, "checks_against_measurements": ["On 1 measured peak cross section of a transition metal's compound, BEB on Hartree–Fock's levels is off by 0.30 Å² (2.0%), but that is too few to judge. BEB on G₀W₀'s levels is off by 9.7%.", "The rates, and the cross sections away from the peak, aren't checked.", "On 23 measured first photoelectron bands of transition metals' compounds (mostly closed shells), G₀W₀ is off by a mean of 0.25 eV (2.6%) and at most 0.7 eV, which passes the limit of 5% that was set beforehand. Their deeper levels aren't checked.", "On 16 measured polarisabilities (of hydrides, halides, three metallocenes and OsO4), ωB97M-V is off by a mean of 0.31 Å³ (3.6%), which passes the limit of 6% that was set beforehand, as do its trends. It had no case like this one, so this counts as unchecked."], "doubts": ["Some of these results are doubtful; see the notes after them."], "vertical_ionisation_energy_eV": {"ωB97M-V": 10.68, "PBE0-D3(BJ)": 10.39, "r²SCAN-D4": 10.16, "B2GP-PLYP-D3(BJ)": 11.02}, "Hartree–Fock_orbitals_[binding_eV,kinetic_eV,electrons]": [[11.8, 27.3, 2, "moved to the ionisation energy"], [12.1, 29.5, 2], [12.2, 36.8, 2], [12.7, 26.4, 2], [13.4, 40.6, 2], [13.5, 33.8, 2], [13.7, 61.5, 2], [14.5, 30.8, 2], [15.0, 42.2, 2], [15.2, 37.1, 2], [15.6, 35.0, 2], [15.7, 44.9, 4], [16.1, 35.2, 2], [17.1, 61.7, 2], [17.4, 52.1, 2], [17.8, 35.5, 2], [18.8, 30.7, 2], [20.0, 32.5, 2], [25.0, 37.8, 2], [27.1, 37.3, 2], [29.1, 15.8, 4], [34.2, 83.5, 2], [34.6, 72.5, 2], [34.9, 56.8, 2], [55.5, 50.7, 4], [56.4, 49.7, 2], [87.2, 33.2, 2], [307.2, 435.9, 4], [425.7, 601.9, 2], [560.9, 794.6, 4]], "BEB_cross_section_Å²": {"12 eV": 0.164, "15 eV": 1.46, "20 eV": 5.4, "30 eV": 11.7, "50 eV": 17.5, "70 eV": 19.1, "100 eV": 19.1, "200 eV": 15.6, "500 eV": 9.41, "1000 eV": 5.76}, "its_peak": {"eV": 82, "Å²": 19.3}, "BEB_rate_coefficient_for_Maxwellian_electrons_m³_per_s": {"kT = 2 eV": {"value": 2.2e-16, "with_the_methods'_highest_and_lowest_ionisation_energies": [2e-16, 2.5e-16]}, "kT = 3 eV": {"value": 2.3e-15, "with_the_methods'_highest_and_lowest_ionisation_energies": [2.2e-15, 2.5e-15]}, "kT = 5 eV": {"value": 1.9e-14, "with_the_methods'_highest_and_lowest_ionisation_energies": [1.8e-14, 1.9e-14]}, "kT = 10 eV": {"value": 1.1e-13, "with_the_methods'_highest_and_lowest_ionisation_energies": [1.1e-13, 1.2e-13]}}, "on_G₀W₀'s_levels": {"G₀W₀_levels_[binding_eV,kinetic_eV,electrons,make-up]": [[10.8, 27.7, 2, "94% Cl 3p"], [11.1, 35.0, 4, "68% Cl 3p"], [11.6, 32.4, 2, "78% Cl 3p, 20% O 2p"], [11.8, 59.0, 2, "81% O 2p"], [11.9, 45.3, 2, "49% Cl 3p, 45% O 2p"], [12.3, 35.0, 2, "50% Cl 3p"], [13.2, 31.7, 2, "57% Cl 3p"], [13.7, 43.2, 2, "31% O 2p, 20% Mo 4d"], [14.0, 42.5, 2, "24% O 2p, 23% Mo 4d"], [14.1, 39.9, 2, "33% C 2p, 21% H 1s"], [14.4, 40.5, 4, "28% C 2p, 21% O 2p"], [14.6, 60.4, 2, "55% O 2p, 28% Mo 4d"], [14.9, 37.7, 2, "38% C 2p, 23% H 1s"], [15.0, 50.1, 2, "50% O 2p, 32% Mo 4d"], [16.5, 36.2, 2, "42% C 2p, 28% N 2p"], [17.2, 30.5, 2, "41% C 2p, 26% N 2p"], [18.3, 33.2, 2, "36% N 2p, 31% C 2p"], [22.4, 38.6, 2, "35% H 1s, 28% C 2s"], [24.1, 38.4, 2, "47% C 2s, 30% H 1s"], [24.4, 16.0, 4, "90% Cl 3s"], [28.3, 83.9, 4, "80% O 2s"], [30.0, 48.6, 2, "47% N 2s"], [49.0, 50.1, 6, "95% Mo 4p", "DFT's"], [76.0, 33.2, 2, "96% Mo 4s", "DFT's"], [281.2, 435.5, 4, "99% C 1s", "DFT's"], [394.5, 601.4, 2, "100% N 1s", "DFT's"], [524.1, 793.8, 4, "100% O 1s", "DFT's"]], "BEB_cross_section_Å²": {"12 eV": 0.38, "15 eV": 2.6, "20 eV": 7.61, "30 eV": 14.8, "50 eV": 21.0, "70 eV": 22.6, "100 eV": 22.2, "200 eV": 18.0, "500 eV": 10.7, "1000 eV": 6.52}, "its_peak": {"eV": 78, "Å²": 22.6}, "BEB_rate_coefficient_for_Maxwellian_electrons_m³_per_s": {"kT = 2 eV": 3.7e-16, "kT = 3 eV": 3.6e-15, "kT = 5 eV": 2.6e-14, "kT = 10 eV": 1.5e-13}, "agreement": "Its first level, at 10.80 eV, is 1% above ωB97M-V's vertical ionisation energy without its spin–orbit shift. Its peak is 17% above that on Hartree–Fock's levels, and its rate at kT = 3 eV is 54% above theirs."}, "in_ωB97M-V": {"dipole_moment_D": 5.93, "mean_polarisability_Å³": 16.3}, "atoms_in_ωB97X-D3(BJ)_Å": "Mo 0.000 0.000 0.000; O 1.338 -0.992 0.114; O -1.263 -0.847 -0.680; Cl -0.632 0.210 2.184; Cl 0.056 2.335 -0.195; C 2.161 0.723 -2.189; N 0.743 0.310 -2.144; C 0.512 -0.885 -2.981; H 2.296 1.632 -1.590; H 2.476 0.916 -3.227; H 2.773 -0.084 -1.765; H 0.180 1.079 -2.497; H 1.041 -1.736 -2.532; H -0.560 -1.112 -3.006; H 0.887 -0.721 -4.004", "notes_on_the_results": {"doubts": ["In the reference determinant of B2GP-PLYP-D3(BJ), MoO2Cl2(NHMe2)⁺ at the neutral's structure is a mixture of spins (⟨S²⟩ is 0.99, against 0.75 for a pure doublet), which makes B2GP-PLYP-D3(BJ) less sure."]}, "run_times": ["ωB97X-D3(BJ) relaxations of a neutral species, with its vibrations, and its single points in four functionals and with spin–orbit coupling, and its ions at that structure, its Hartree–Fock orbitals and its dipole in small fields, in PySCF (15 atoms): 1,091 s on 8 vCPUs (AMD EPYC).", "ωB97X-D3(BJ) single points of a neutral and its cation, with the neutral's Hartree–Fock orbitals and G0W0 levels, in PySCF (15 atoms): 176 s on 8 vCPUs (Intel Xeon)."]}